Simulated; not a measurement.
{"formula": "LiSrSb", "space_group": "Pnma", "property": "large polarons", "method": {"name": "r²SCAN+rVV10, by Fröhlich's model and Feynman's solution of it, from the band masses, the Born charges and the vibrations at Γ, with the response to a field in r²SCAN", "program": "dft", "known_error": "In our tests on six simple semiconductors and halides, the electrons' coupling lay within 20% of the value that follows from measurements in five (listed by Devreese, arXiv:cond-mat/0004497) and was half of it in CuCl (whose measured phonon we took from memory), and holes, edges of d or f bands and compounds of Pb, Bi or Po weren't tested."}, "notes": ["Spin–orbit coupling is left out. Where an edge is made of the levels of Sb, other than s levels, it can change that carrier's mass severalfold, and the other values change with the mass.", "Masses are in electron masses, at the polar phonons' energy from each band edge, and α is the Fröhlich coupling. The model leaves out short-range forces, which can trap a carrier whatever its α.", "Here k is in the reciprocal vectors of the cell that is given.", "The remaining notes are on the crystal's structure and ground state.", "Without spin–orbit coupling, a narrow gap in r²SCAN+rVV10 of a compound of Sb, Te, Hg or Tl can be too wide as well as too narrow.", "With spin–orbit coupling a gap in r²SCAN+rVV10 is usually too narrow, so it needn't be nearer the real one than the gap without."], "caution": "Some of these results are doubtful; see the notes after them.", "structure": {"cell": {"a": 8.026, "b": 4.814, "c": 8.43}, "sites": [["Li", "4c", 0.1588, 0.25, 0.0757], ["Sr", "4c", 0.0033, 0.25, 0.7079], ["Sb", "4c", 0.2767, 0.25, 0.4067]], "relaxed_in": "r²SCAN+rVV10", "starting_structure": "a measured one from the Crystallography Open Database"}, "values": {"electron_frohlich_coupling": 1.04, "electron_polaron_binding_meV": 23, "electron_polaron_mass_m_e": 0.55, "hole_frohlich_coupling": 0.825, "hole_polaron_binding_meV": 18, "hole_polaron_mass_m_e": 0.34, "mean_longitudinal_polar_phonon_meV": 22}, "ground_state": {"method": "r²SCAN+rVV10", "program": "dft", "energy_above_hull_meV_per_atom": 0, "magnetic_order": "none"}, "notes_on_the_results": {"notes": ["ε∞ is 8.54 and ε₀ is 16.2, and 1/ε∞ − 1/ε₀, as a mean over directions, is 0.0553. The longitudinal polar modes that screen most lie between 18 and 42 meV.", "Electrons, at Γ: the conductivity mass is 0.43, and α uses ⟨√m⟩² = 0.53. Summed over the polar modes, α is 1.04, and with a mean phonon of 21 meV the length √(ħ/2mω) is 18.2 Å. The polaron is bound by 22.6 meV, and its mass is 0.55. With the band's anisotropy, the coupling is taken to add to the polaron's mass as α = 1.29 would in a round band. By direction and band, the masses run from about 0.20 to 1.4 or more, so one mass stands for them only roughly. Another valley at the zone-boundary point k = (0, 0.5, 0.5), 0.12 eV further from the gap, is left out.", "Holes, at Γ: the conductivity mass is 0.28, and α uses ⟨√m⟩² = 0.35. Summed over the polar modes, α is 0.82, and with a mean phonon of 22 meV the length √(ħ/2mω) is 22.5 Å. The polaron is bound by 17.9 meV, and its mass is 0.34. With the band's anisotropy, the coupling is taken to add to the polaron's mass as α = 1.07 would in a round band. By direction and band, the masses run from about 0.12 to 0.88 or more, so one mass stands for them only roughly.", "With so narrow a calculated gap, ε∞ and a light band's mass can be far off, and the polarons' values with them."]}, "run_times": {"this_property": ["r²SCAN+rVV10 finite-difference Γ-point phonons with their ground state (12 atoms, 72 k-points): 3.3 min on 4 vCPUs (Intel Xeon 6975P-C).", "r²SCAN DFPT permittivity and Born charges with their ground state (12 atoms, 72 k-points, further k-points of its own for the field's response): 43 s on 16 vCPUs (AMD EPYC).", "r²SCAN+rVV10 single point with band energies (12 atoms, 45 k-points, bands at 56 k-points): 7 s on 16 vCPUs (AMD EPYC).", "r²SCAN+rVV10 single point with band energies, 3 runs (12 atoms, 45 k-points, bands at 11 k-points): 10 to 15 s each on 4 vCPUs (Intel Xeon), summing to 39 s.", "Together these used 29 vCPU-minutes."]}}